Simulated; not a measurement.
{"material": "amorphous Ta₃₈Al₃₆Ti₂₆ oxide", "nominal_atomic_percent": {"Al": 11.96, "O": 66.78, "Ta": 12.62, "Ti": 8.64}, "how_its_cells_were_made": "The learned potential PET-MAD-S 1.6 cooled 6 melts of about 98 atoms (starting temperature 3800 to 4400 K) at 83 to 96 K/ps, with its pressure corrected to DFT's, to 45% of their starting temperature, and then to 300 K in a few ps. VASP, in r²SCAN+rVV10 without spin, then relaxed each glass's atoms and volume at 0 K. Springs kept the hot anions from pairing. So fast a quench leaves more disorder than a real glass has, and the composition may really crystallise or unmix.", "cell": "Number 1 of 6. One cell's values scatter about the glass's.", "atoms_in_the_cell": {"Al": 12, "O": 66, "Ta": 12, "Ti": 9}, "structure": {"method": "A learned potential's quench, last relaxed in r²SCAN+rVV10 by our DFT code.", "cubic_cell_side_angstrom": 10.58, "positions_angstrom": {"Al": [[8.54, 1.97, 1.27], [5.41, 3.14, 9.34], [7.08, 3.35, 6.67], [1.38, 0.72, 5.64], [9.48, 2.38, 5.13], [2.58, 7.1, 8.27], [1.9, 3.39, 4.65], [3.47, 5.32, 6.05], [5.21, 9.21, 3.08], [0.62, 5.5, 6.86], [3.56, 5.04, 9.44], [6.04, 9.83, 5.82]], "O": [[3.51, 8.58, 8.46], [10.06, 5.85, 8.43], [1.72, 10.25, 1.66], [2.49, 1.53, 4.31], [8.67, 2.49, 6.73], [7.38, 0.78, 1.9], [1.72, 4.96, 5.57], [10.57, 9.97, 10.29], [1.03, 4.02, 7.9], [10.31, 8.34, 5.52], [9.1, 7.98, 0.58], [3.39, 4.93, 0.8], [5.34, 2.08, 0.13], [6.88, 8.88, 2.4], [9.22, 9.01, 3.16], [3.52, 9.61, 3.66], [4.75, 7.27, 10.38], [8.96, 1.24, 3.91], [6.05, 0.0, 4.1], [0.14, 1.57, 8.91], [9.7, 5.79, 5.96], [7.36, 6.72, 3.96], [4.68, 1.96, 3.02], [4.79, 10.32, 1.62], [7.09, 6.3, 1.21], [9.51, 8.28, 8.24], [2.41, 1.97, 1.48], [9.33, 3.62, 9.52], [10.48, 0.19, 6.52], [3.67, 3.32, 8.8], [8.36, 3.64, 1.69], [0.92, 10.22, 4.22], [1.46, 3.18, 10.26], [5.2, 5.27, 5.41], [0.36, 4.9, 1.04], [7.98, 7.62, 6.27], [3.62, 3.47, 5.56], [2.41, 9.68, 6.3], [5.97, 8.79, 7.34], [7.84, 10.08, 5.63], [3.76, 5.82, 7.77], [5.45, 4.9, 2.86], [5.01, 10.35, 9.35], [1.36, 7.76, 3.52], [5.39, 4.79, 10.0], [7.9, 1.5, 10.25], [9.53, 6.39, 2.99], [8.58, 0.0, 8.33], [4.86, 0.35, 6.68], [0.71, 3.65, 3.13], [2.54, 0.76, 9.42], [7.05, 9.42, 10.19], [9.01, 3.89, 4.34], [1.46, 7.12, 6.94], [1.98, 5.97, 9.49], [7.16, 7.13, 9.0], [3.4, 6.97, 5.16], [7.39, 4.98, 7.16], [6.39, 2.91, 5.14], [6.64, 2.64, 8.22], [5.51, 8.4, 4.82], [10.25, 1.65, 1.18], [4.78, 7.33, 2.5], [2.4, 1.4, 7.06], [3.02, 4.02, 3.23], [0.6, 2.41, 5.46]], "Ta": [[5.3, 5.93, 1.07], [3.49, 10.46, 7.81], [8.34, 6.45, 7.71], [6.07, 0.44, 0.41], [9.61, 4.51, 2.73], [5.51, 6.66, 4.2], [1.05, 0.89, 0.19], [5.68, 8.46, 9.1], [3.22, 0.67, 2.84], [4.92, 3.45, 4.12], [2.01, 3.87, 1.59], [8.85, 1.91, 8.62]], "Ti": [[8.16, 7.64, 2.06], [1.95, 2.54, 8.43], [0.22, 4.67, 9.7], [9.28, 9.55, 6.71], [9.03, 9.16, 9.72], [9.16, 7.11, 4.88], [7.84, 10.45, 3.62], [1.98, 8.11, 5.27], [0.55, 9.22, 2.9]]}}, "density": {"method": "The volume that VASP's r²SCAN+rVV10 gave after the learned potential's quench.", "known_error": "It was 4% from the measured density (root mean square) in 45 oxide glasses and dense films.", "g_per_cm3": 5.58}, "thermal_conductivity": {"method": "Calculated by the harmonic theory of Allen and Feldman, in r²SCAN+rVV10 without spin, by our plane-wave PAW DFT code. That relaxed the cell's atoms again at its volume, to 0.003 eV/Å, and found its force constants by perturbation theory, at 500 eV and Γ. They were interpolated to 4×4×4 wavevectors, with the long-ranged forces of the Born charges. A mode's diffusivity sums its couplings to the others by the heat flux, and we gave that sum's delta function a Gaussian's standard deviation of 1.3 meV, which is four spacings of the lower half of the modes. The modes have Bose–Einstein statistics, and the structure is frozen at every temperature. Anharmonicity, the long free paths of sound waves, any electrons' heat and a film's interfaces are left out.", "known_error": "It usually reads low, and it failed its check on films. For about 55 bulk oxide glasses at room temperature, it gave a median 0.8 of the measured value, and 0.65 to 1.1 for eight in ten. About a quarter of those were measured as diffusivities, which we multiplied by our own heat capacities. For 19 oxide and nitride films the median was 0.8 too, but that range was 0.5 to 1.6, and it predicted the changes between one laboratory's films no better than assuming none. In–Zn and In–Ga–Zn oxides read 0.45 to 0.75, and no oxide of Hf or Zr could be checked. Other temperatures are nearly unchecked, and the cold values can be much lower still, as Si₃N₄'s was at 100 K.", "at_300_k_w_per_m_k": 0.905, "along_x_y_and_z_at_300_k_w_per_m_k": [0.873, 0.904, 0.936], "by_temperature_w_per_m_k": {"100 K": 0.383, "150 K": 0.571, "200 K": 0.716, "250 K": 0.824, "300 K": 0.905, "400 K": 1.01, "500 K": 1.07, "600 K": 1.11}}, "dielectric_response": {"method": "Perturbation theory in r²SCAN+rVV10 by our DFT code, on a shifted 2×2×2 mesh, with the ions' part from the harmonic modes at Γ. One soft mode can dominate that part in a cell.", "known_error": "These weren't themselves checked against measurements. In 356 oxide cells both constants were a median 2% above those of a method in VASP, whose static constant erred by about 25% against measured oxides. That one was 1.6 to 1.8 times too high for five of nine films with much La or Zr, and only 0.4 to 0.6 of the four highest measured constants, those of Nb₂O₅, SrTa₂O₆, LaLuO₃ and a bismuth borate.", "electronic_dielectric_constant": 4.12, "static_dielectric_constant": 16.1, "mean_born_charges_e": {"Al": 3.2, "O": -2.27, "Ta": 5.78, "Ti": 4.64}}, "run_times": ["r²SCAN+rVV10 relaxation, perturbation theory with a field and Allen–Feldman sums in our DFT code (99 atoms): 536 s on 16 vCPUs (AMD EPYC)."]}